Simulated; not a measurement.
{"formula": "TiW7", "space_group": "R-3m", "property": "electric field gradients and quadrupole couplings", "method": {"name": "r²SCAN", "program": "dft", "known_error": "In our tests on 74 crystals, 83 quadrupole couplings of various elements lay typically 10% from the measured ones, and within 25% four times in five, though small ones can be far off."}, "notes": ["The gradients are for atoms at rest. Vzz is the tensor's principal value of largest size. A coupling is the size of eQVzz/h, for the isotope's tabulated quadrupole moment Q (Stone, IAEA, INDC(NDS)-0833, 2021). A site's number counts its element's sites in the structure's order.", "Spin–orbit coupling is left out, which can move the gradients at and beside W. In our tests it moved some heavy elements' by next to nothing, and Bi's in Bi₂Se₃ by over half.", "We haven't compared a gradient at W1, W2 and W3 with measurement, so the known error doesn't cover it."], "caution": "Some of these results are doubtful; see the notes after them.", "structure": {"cell": {"a": 8.949, "c": 10.964}, "sites": [["Ti", "6c", 0, 0, 0.1259], ["W", "6c", 0, 0, 0.3763], ["W", "18h", 0.1662, 0.8338, 0.7084], ["W", "18h", 0.1668, 0.8332, 0.2087]], "relaxed_in": "r²SCAN", "starting_structure": "a calculated one from the Alexandria database"}, "values": {"sites": {"Ti": {"Vzz_1e21_V_per_m2": 1.21, "asymmetry": 0.0, "Vzz_axis": "along c (along its bonds to Ti and W)", "isotope": "49Ti", "quadrupole_coupling_size_MHz": 7.24, "highest_NQR_line_MHz": 1.55}, "W1": {"Vzz_1e21_V_per_m2": 5.52, "asymmetry": 0.0}, "W2": {"Vzz_1e21_V_per_m2": -7.25, "asymmetry": 0.85}, "W3": {"Vzz_1e21_V_per_m2": 5.17, "asymmetry": 0.22}}}, "ground_state": {"method": "r²SCAN", "program": "dft", "energy_above_hull_meV_per_atom": 3, "magnetic_order": "none"}, "notes_on_the_results": {"notes": ["At Ti, a coarser mesh of k-points changes the gradient by 7%.", "At W1, W2 and W3, a coarser mesh of k-points may change the gradient by up to a quarter, or by 0.04 × 10²¹ V/m² where it is small.", "Where the asymmetry is near 1, Vzz's sign and axis say little."]}, "run_times": {"this_property": ["r²SCAN single point with electric field gradients, 2 runs (16 atoms): 10 s (500 k-points) and 12 s (686 k-points) on 16 vCPUs (AMD EPYC)."]}}